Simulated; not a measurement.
{"formula": "Cs2PbGeO4", "space_group": "Pmmn", "property": "spin–orbit splittings at the band edges", "method": {"name": "r²SCAN with spin–orbit coupling", "program": "dft", "known_error": "In our tests on 11 semiconductors with no atom heavier than tellurium, r²SCAN's split-off energies were typically 5% under the measured ones (in Carrier and Wei, arXiv:cond-mat/0403409), while its gaps are usually too narrow, and its spin splittings have had only one test against measurement (Sakano et al., arXiv:1205.3005)."}, "notes": ["The bands, and so the gap, were made self-consistent with spin–orbit coupling, with no atom moved.", "The crystal has an inversion, which with time reversal keeps every level twofold, so no band's spins are split.", "Coordinates of k are in the reciprocal axes of the conventional cell.", "The remaining notes are on the crystal's structure and ground state.", "The gap in r²SCAN is typically 20 to 30% too narrow, by our tests.", "With spin–orbit coupling a gap in r²SCAN is usually too narrow, so it needn't be nearer the real one than the gap without."], "values": {"r²SCAN_gap_without_the_coupling_eV": 3.41, "r²SCAN_gap_with_the_coupling_eV": 3.06, "valence_top_at": "near k = (0.27, 0.46, 0)", "conduction_bottom_at": "Γ", "valence_spin_splitting_meV": 0, "valence_spin_splitting_coefficient_α_eV_Å": 0, "conduction_spin_splitting_meV": 0, "conduction_spin_splitting_coefficient_α_eV_Å": 0}, "structure": {"origin_choice": 2, "cell": {"a": 6.18, "b": 8.055, "c": 6.888}, "sites": [["Cs", "4e", 0.25, 0.0099, 0.221], ["Pb", "2a", 0.25, 0.25, 0.7158], ["Ge", "2b", 0.25, 0.75, 0.6473], ["O", "4e", 0.25, 0.5654, 0.7806], ["O", "4f", 0.5151, 0.25, 0.5057]], "relaxed_in": "r²SCAN", "starting_structure": "a calculated one from the Alexandria database"}, "ground_state": {"method": "r²SCAN", "program": "dft", "energy_above_hull_meV_per_atom": 39, "magnetic_order": "none"}, "notes_on_the_results": {"notes": ["Without the coupling, neither edge is a threefold level that lies clear of the other bands, so no split-off energy is given."]}, "run_times": {"this_property": ["r²SCAN+SOC single point with band energies (16 atoms, 36 k-points, with a search for the band edges over many further k-points): 17 s on 16 vCPUs (Intel Xeon)."]}}